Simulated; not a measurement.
{"formula": "CdTe", "space_group": "P6_3mc", "property": "point defect", "of": {"defect": "Cd on Te's site"}, "method": {"name": "HSE06 supercell at one k-point, with the atoms held where r²SCAN+rVV10 left them after a search in PBEsol, and corrected for its size", "program": "VASP 6.6.1, with our DFT code for the band gap and the permittivities, and pydefect 0.10.1 for the correction", "known_error": "This sort of defect wasn't checked systematically, but donors' levels deeper than 0.1 eV were 0.3 eV from measured ones on average, and anion vacancies' 0.5 eV."}, "notes": ["Charges from +2 to −4 were calculated, in a supercell of 48 atoms whose images lie 11.9 Å apart. There, at one mean-value k-point, away from Γ, VASP relaxed 20 defect structures with PBEsol, and then, with r²SCAN+rVV10, the best at each charge that the defect held. A relaxation stops, often at its first step in the second functional, once it is predicted to gain under 4 meV more in the first or 8 meV in the second, and that gain is counted. One that runs out of steps may have up to 50 meV left. The size correction (after Kumagai and Oba) uses a static permittivity of 10.0 to 10.4 by axis.", "Only the nearest neighbours are listed, so longer bonds may be left out.", "The remaining notes are on the crystal's structure and ground state.", "The gap in r²SCAN+rVV10 is typically 20 to 30% too narrow, by our tests.", "With spin–orbit coupling a gap in r²SCAN+rVV10 is usually too narrow, so it needn't be nearer the real one than the gap without."], "caution": "Some of these results are doubtful; see the notes after them.", "structure": {"cell": {"a": 4.605, "c": 7.55}, "sites": [["Cd", "2b", "1/3", "2/3", 0], ["Te", "2b", "1/3", "2/3", 0.3742]], "relaxed_in": "r²SCAN+rVV10", "starting_structure": "a calculated one from the Materials Project"}, "values": {"host_band_gap_eV": 1.61, "stable_charges": [2, 1, 0, -1], "transition_levels": [{"charges": "+2/+1", "above_valence_band_eV": 1.07, "below_conduction_band_eV": 0.55}, {"charges": "+1/0", "above_valence_band_eV": 1.13, "below_conduction_band_eV": 0.48}, {"charges": "0/-1", "above_valence_band_eV": 1.56, "below_conduction_band_eV": 0.05}]}, "ground_state": {"method": "r²SCAN+rVV10", "program": "our DFT code", "energy_above_hull_meV_per_atom": 0, "magnetic_order": "none"}, "notes_on_the_results": {"notes": ["VASP then ran HSE06 on five of the defect's structures and on the perfect cell, with the atoms held. Those are the states that were stable in r²SCAN or might become so, and the hybrid hasn't tested any other charge. The valence-band top is the perfect cell's highest level, moved by r²SCAN's step from its k-point to the true top, and the gap of 1.6 eV is HSE06's by our DFT code. These values leave out spin–orbit coupling, which narrows the ground state's gap by 0.26 eV.", "As the Fermi level rises through the gap, the defect's charge goes from +2 to +1, then 0, then −1. (+2/+1) lies 1.07 eV above the valence-band top and 0.55 eV below the conduction-band bottom. (+1/0) lies 1.13 eV above the valence-band top and 0.48 eV below the conduction-band bottom. (0/−1) lies 1.56 eV above the valence-band top and 0.05 eV below the conduction-band bottom.", "Counting from the valence-band top, the study from r²SCAN+rVV10's energies, in the same gap, has (+2/+1) at 0.85 eV; (+1/0) at 0.87 eV; (0/−1) at 1.45 eV.", "At a charge of −1, with one unpaired electron and 57% of the atoms' spin on three Cd, it has 4 Cd at 2.70 to 2.92 Å, where Te had 4 Cd at 2.82 Å, and lies 0.6 Å off the site, and 2 Cd atoms have moved 0.9 to 1.0 Å off their sites. At a charge of 0, it has 4 Cd at 2.74 to 2.82 Å, where Te had 4 Cd at 2.82 Å, and 3 Cd atoms have moved 0.6 to 0.7 Å off their sites. At a charge of +1, with one unpaired electron and 58% of the atoms' spin on three Cd, it has 4 Cd at 2.80 to 3.41 Å, where Te had 4 Cd at 2.82 Å. At a charge of +2, it has 3 Cd at 2.98 to 3.06 Å, where Te had 4 Cd at 2.82 Å (of which 1 Cd is now 4.68 Å away), and lies 1.2 Å off the site.", "The charge +1 is stable by only 0.03 eV, which is within this method's error, so it may not be stable at all. The level (0/−1) lies so near the conduction-band bottom that the charge −1 may not be stable.", "Another form of this crystal is 3 meV per atom lower, so this one may be unstable to a distortion that this supercell can't hold."]}, "run_times": {"this_property": ["Our DFT code, r²SCAN single point, 2 runs (4 atoms): 6 s (75 k-points) and 7 s (320 k-points) on 4 vCPUs (AMD EPYC).", "Our DFT code, r²SCAN single point with band energies, 3 runs (4 atoms): from 6 s (75 k-points, bands at 3 k-points) to 10 s (75 k-points, bands at 60 k-points) on 4 vCPUs, summing to 22 s.", "Our DFT code, HSE06 single point (4 atoms, 144 k-points): 20 s on 16 vCPUs (AMD EPYC).", "Our DFT code, r²SCAN DFPT Γ-point phonons, permittivity and Born charges with their ground state (4 atoms, 196 k-points, 600-point k-mesh for the density and further k-points of its own for the field's response): 91 s on 4 vCPUs (AMD EPYC).", "pydefect, finite-size charge corrections, 26 runs: 2 to 4 s each on 4 vCPUs, summing to 62 s.", "Its runs, timed or not, include those on the perfect crystal, and the semilocal search for the defect's structures."]}}